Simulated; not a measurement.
{"formula": "CsPuGeS3", "space_group": "P2_1/m", "property": "magnetic ground state among collinear orders", "method": {"name": "r²SCAN+rVV10", "program": "dft", "known_error": "On compounds of Ce, Yb and the actinides in our tests, it told rightly whether a magnet has a net moment or is an antiferromagnet in 29 of 41, and gave moments to 30 of 43 that have no magnetic order."}, "notes": ["The moments are spins alone, and a site's is that within a sphere whose radius is about 0.4 of its atom's shortest bond.", "A label such as S1 counts that element's sites, in the structure's order.", "The values with spin–orbit coupling rest on a further run, with no atom moved and the spins started along c. All the others leave it out. A small change in an actinide's spin doesn't show that the coupling matters little.", "A partly filled 5f shell has several states in r²SCAN, and a calculation can end in one that is up to 0.1 eV per atom above the lowest, with another gap and another ranking of the magnetic orders.", "The moments on plutonium are the spins alone, without the orbital moment, which opposes the spin and is usually as large or larger. The real moments on plutonium, and their order, may be quite different, or they may vanish. With five 5f electrons plutonium's real moment is about 1 μB at most, and with six it is zero, so a larger spin here doesn't mean a larger real moment.", "r²SCAN puts the filled 5f levels of plutonium too high and the empty ones too low, so the real gap may be much wider than r²SCAN's.", "The ground state's two gaps alone don't show whether spin–orbit coupling has inverted the bands.", "With spin–orbit coupling a gap in r²SCAN+rVV10 is usually too narrow, unless the bands are inverted, so it needn't be nearer the real one than the gap without."], "caution": "Some of these results are doubtful; see the notes after them.", "values": {"magnetic_order": "ferromagnetic", "kind_of_order_is_decided_in_this_method": false, "net_moment_μB_per_formula_unit": 5.0, "magnetisation_T": 0.32, "site_moments_μB": {"Pu": 4.7, "S1": -0.03, "S2": -0.07}, "with_spin_orbit": {"sizes_of_spin_moments_μB": {"Pu": 4.53}, "net_spin_moment_μB_per_formula_unit": 4.86}, "without_it_on_the_same_k_points": {"sizes_of_spin_moments_μB": {"Pu": 4.7}, "net_spin_moment_μB_per_formula_unit": 5.0}, "list_of_orders": [{"order": "spins opposed in none of the Pu–Pu pairs at 3.95 Å, none at 4.05 Å, all at 8.34 Å and none at 8.37 Å", "energy_meV_per_magnetic_atom": -0.1}, {"order": "spins opposed in none of the Pu–Pu pairs at 3.95 Å, none at 4.05 Å, all at 8.34 Å and all at 8.37 Å", "energy_meV_per_magnetic_atom": 0.0}, {"order": "parallel spins", "energy_meV_per_magnetic_atom": 0}, {"order": "spins opposed in none of the Pu–Pu pairs at 3.95 Å, none at 4.05 Å, none at 8.34 Å and all at 8.37 Å", "energy_meV_per_magnetic_atom": 0.0}, {"order": "spins opposed in all of the Pu–Pu pairs at 3.95 Å, half at 4.05 Å, half at 8.34 Å and half at 8.37 Å", "energy_meV_per_magnetic_atom": 14.2}]}, "structure": {"cell": {"a": 8.769, "b": 3.948, "c": 11.202, "beta": 109.9}, "sites": [["Cs", "2e", 0.2447, 0.25, 0.2853], ["Pu", "2e", 0.6437, 0.25, 0.1558], ["Ge", "2e", 0.1287, 0.25, 0.5617], ["S", "2e", 0.1119, 0.25, 0.7621], ["S", "2e", 0.5896, 0.25, 0.898], ["S", "2e", 0.6844, 0.25, 0.4173]], "relaxed_in": "r²SCAN+rVV10", "starting_structure": "a calculated one from the Alexandria database"}, "ground_state": {"method": "r²SCAN+rVV10", "program": "dft", "energy_above_hull_meV_per_atom": 82}, "notes_on_the_results": {"notes": ["By their coarse meshes of k-points, the list's energies can be several meV off.", "The magnetic order is undecided, since the lowest states are too close to rank with confidence. One of them has opposed spins and no net moment, and the values are for another.", "No state is clearly lower than this one, of those found from ten collinear starts. The list's distances and energies, per Pu, are from rougher runs with fewer k-points, on the structure relaxed from parallel spins. With the full k-points, and relaxed only where that promised a gain, the best other state lies 0.1 meV per Pu lower. That is so slight that parallel spins are shown by convention. The gap depends on the order: in r²SCAN+rVV10 and on the same k-points, another state, with opposed spins and no net moment, has a gap that is 0.05 eV wider. The list leaves out further states, from +7.3 up.", "A run with spin–orbit coupling can settle in several states, so it was started both afresh and from the saved density of a run without the coupling. The start from the density gives the values with the coupling, since it ended 26 meV per Pu atom below the fresh start, which had a gap of 0.23 eV. These starts can't rule out a still lower state. Each run that read the density was on the DFT code, and its time includes a repeat of the run that saved it."]}}